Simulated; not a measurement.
{"formula": "Cu3Au2Al2", "space_group": "C2/m", "property": "relaxed structure and formation energy", "method": {"name": "r²SCAN", "program": "our DFT code", "known_error": "On alloys and other crystals with few anions or none in our tests, it missed measured formation enthalpies by 0.05 eV per atom and volumes by 1.5% on average. Its competing phases and elements may have used any of our builds. Put on one zero, their energies agreed within 0.13 meV per atom in nine of ten, but about one magnetic run in fifty ended in another state."}, "notes": ["The values with spin–orbit coupling rest on a further run, with no atom moved. All the others leave it out. In our tests on six compounds, our DFT code and VASP differed by 0.01 eV per atom on average in the coupling's effect on the formation energy.", "The hull is built from a list of measured and predicted phases of these elements, in the same method. Most of those were relaxed by a learned potential and then loosely by DFT, which in a few left the potential's cell as it was.", "In our tests the cohesive energies of 22 transition metals missed by 0.4 eV per atom on average, and a compound carries its elements' errors in proportion.", "The states at the Fermi level are averaged over about 0.1 eV.", "A label such as Cu1 counts that element's sites, in the structure's order.", "The formation energy is relative to fcc Cu, fcc Au and fcc Al.", "Our list of phases has no other structure of this formula, so none was compared."], "structure": {"cell": {"a": 8.922, "b": 3.488, "c": 6.37, "beta": 95.68}, "sites": [["Cu", "2a", 0, 0, 0], ["Cu", "4i", 0.3001, 0, 0.8779], ["Au", "4i", 0.4112, 0, 0.2911], ["Al", "4i", 0.1345, 0, 0.3937]], "relaxed_in": "r²SCAN", "before_relaxation": {"source": "a calculated one from the Alexandria database", "space_group": "C2/m", "cell": {"a": 8.955, "b": 3.695, "c": 6.193, "beta": 94.85}, "sites": [["Cu", "2a", 0, 0, 0], ["Cu", "4i", 0.2942, 0, 0.8688], ["Au", "4i", 0.4146, 0, 0.2875], ["Al", "4i", 0.1361, 0, 0.398]]}}, "values": {"formation_energy_eV_per_atom": -0.21, "energy_above_hull_meV_per_atom": 58, "cohesive_energy_eV_per_atom": 3.88, "band_gap_eV": 0.0, "states_at_fermi_level_per_eV_per_atom": 0.26, "unenhanced_sommerfeld_coefficient_mJ_per_K2_per_mol_of_atoms": 0.61, "density_g_per_cm3": 10.75, "volume_Å3_per_atom": 14.09, "magnetic_order": "none", "formation_energy_with_spin_orbit_eV_per_atom": -0.229, "band_gap_with_spin_orbit_eV": 0.0, "states_at_fermi_level_with_spin_orbit_per_eV_per_atom": 0.26, "dimensions_of_bonding": 3, "is_polar": false, "nearest_neighbours_Å": {"Cu–Al": 2.56, "Cu–Cu": 2.56, "Au–Al": 2.62}, "neighbours": {"Cu1": "6 Cu (4 at 2.56 and 2 at 2.86 Å), 2 Al at 2.67 Å and 4 Au at 2.72 Å [cuboctahedron]", "Cu2": "5 Cu (4 at 2.56 and 1 at 2.86 Å), 2 Al at 2.56 Å and 4 Au (2 at 2.71, 1 at 2.72 and 1 at 2.89 Å)", "Au": "5 Al (1 at 2.62, 2 at 2.68 and 2 at 2.72 Å), 6 Cu (2 at 2.71, 3 at 2.72 and 1 at 2.89 Å) and 1 Au at 2.96 Å [cuboctahedron]", "Al": "3 Cu (2 at 2.56 and 1 at 2.67 Å), 5 Au (1 at 2.62, 2 at 2.68 and 2 at 2.72 Å) and 3 Al (1 at 2.87 and 2 at 2.93 Å)"}, "lowest_mixture_of_other_formulas": [{"formula": "Cu2AuAl", "space_group": "Pmmn", "share_of_atoms": 0.857, "formation_energy_eV_per_atom": -0.245, "structure_is_by_analogy": true}, {"formula": "Au7Al4", "space_group": "P2_1/m", "share_of_atoms": 0.079, "formation_energy_eV_per_atom": -0.349, "structure_is_from": "our own calculations"}, {"formula": "AuAl2", "space_group": "Fm-3m", "share_of_atoms": 0.064, "formation_energy_eV_per_atom": -0.483, "structure_is_from": "the Materials Project"}], "energy_above_that_mixture_meV_per_atom": 58}, "notes_on_the_results": {"notes": ["DFT reaches this structure both by itself and after a learned potential has taken the relaxation's first steps. No distortion of lower symmetry was looked for, except any that an order of spins or orbitals brings, so the crystal may be unstable against one.", "No lower state came from starting with parallel spins."]}, "run_times": {"relaxation_and_ground_state": ["The learned potential PET-MAD, first guess at the structure, which DFT may not use (7 atoms): 11 s on 4 vCPUs (AMD EPYC).", "Our DFT code, r²SCAN single point, 5 runs (7 atoms): from 7 s (320 k-points, light settings) to 15 s (320 k-points, spin-polarised, light settings) on 4 vCPUs (AMD EPYC), summing to 60 s.", "Our DFT code, r²SCAN single point (7 atoms, 960 k-points): 12 s on 16 vCPUs (AMD EPYC).", "Our DFT code, r²SCAN relaxation, 2 runs (7 atoms): 11 s (432 k-points, 7 steps) and 16 s (960 k-points, 5 steps) on 16 vCPUs (AMD EPYC).", "Our DFT code, r²SCAN relaxation (7 atoms, 162 k-points, 8 steps): 18 s on 4 vCPUs (AMD EPYC).", "Our DFT code, r²SCAN single point with band energies (7 atoms, 450 k-points, bands at 598 k-points): 9 s on 16 vCPUs (AMD EPYC).", "Our DFT code, r²SCAN single point with density of states (7 atoms, 225 k-points, 1,800-point k-mesh for the density of states): 11 s on 16 vCPUs (AMD EPYC).", "Our DFT code, r²SCAN+SOC single point with density of states (7 atoms, 225 k-points, 1,800-point k-mesh for the density of states): 30 s on 16 vCPUs (AMD EPYC).", "Together these used 30 vCPU-minutes."]}}